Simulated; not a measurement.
{"formula": "MnF2", "space_group": "Pbcn", "property": "altermagnetism and spin splitting", "method": {"name": "r²SCAN+U (U = 1.7 eV on Mn)", "program": "dft", "known_error": "Its classing of a given order agreed with a second analysis for all 137 antiferromagnets in our tests, and r²SCAN overstated the largest splitting by 40% in the one metal that we set against photoemission (Yang et al., arXiv:2405.12575)."}, "notes": ["A mean splitting is over a k-mesh with points where symmetry allows no splitting, which in our tests made it typically 5% too low, and can hide most of a small one.", "The search can miss an order that alternates from cell to cell, which would be no altermagnet. In our tests on 166 altermagnets that such a search had put below all other sorts of order, a missed one cut that lead by over 25% in a quarter of them, and lay below the altermagnet in two.", "The remaining notes are on the crystal's structure and ground state.", "In our tests on five chlorides and bromides, the gap in r²SCAN with a U was up to 1.5 eV too narrow. We have tested no fluoride, whose gap may be several eV too narrow.", "r²SCAN+U can choose the wrong magnetic order, or give one to a crystal that really has none."], "caution": "The crystal's structure or ground state is in some doubt; see the notes after the results.", "structure": {"cell": {"a": 4.956, "b": 5.817, "c": 5.365}, "sites": [["Mn", "4c", 0, 0.1708, 0.25], ["F", "8d", 0.2285, 0.1059, 0.5789]], "relaxed_in": "r²SCAN+U (U = 1.7 eV on Mn)", "starting_structure": "a calculated one from the Materials Project"}, "values": {"is_altermagnet": true, "largest_spin_moment_within_a_sphere_μB": 4.23, "wave_type": "d", "mean_splitting_in_the_top_1_eV_of_filled_states_eV": 0.03, "mean_splitting_in_the_bottom_1_eV_of_empty_states_eV": 0.012, "largest_splitting_in_those_filled_states_eV": 0.202, "is_clearly_below_other_sorts_of_order": true, "best_other_order_less_best_altermagnet_meV_per_magnetic_atom": 4.7}, "measured": ["Measured on MnF2 (P42/mnm): ordered moment 5.04 μB (for Mn, the spin part alone, by magnetic x-ray diffraction).", "Measured on MnF2 (P42/mnm): ordered moment 5.12 μB (for Mn, neutron powder diffraction).", "Measured on MnF2 (rutile, P42/mnm): ordered moment 5 μB (for Mn)."], "ground_state": {"method": "r²SCAN+U", "program": "dft", "energy_above_hull_meV_per_atom": 0, "magnetic_order": "antiferromagnetic"}, "notes_on_the_results": {"notes": ["In the calculated order, spins are parallel out to 3.34 Å, and opposed in all of the Mn–Mn pairs at 3.77 Å and in all at 3.82 Å. The real crystal's pattern can be another.", "It is an altermagnet, of d-wave type. No translation or inversion takes one spin's atoms to the other's, but a twofold screw rotation does. So the two spins' bands are split, with a sign that changes across two surfaces through Γ. Of the orders that were searched, the best that isn't an altermagnet lies 4.7 meV per Mn higher.", "The splittings leave out spin–orbit coupling, and are between each band and the same band of the other spin at its k-point. The largest splitting found in the top 1 eV of the filled states is 0.20 eV, between −0.34 and −0.13 eV from the valence top, at a point near k = (0.24, 0.5, 0.25). Bands are paired in order of energy, which understates a splitting where they cross. Here k is in the reciprocal axes of the conventional cell.", "Its class and wave type belong to the distorted crystal, and can be others in space group P-42m, with which the relaxation began.", "The remaining notes are on the crystal's structure and ground state.", "The crystal's relaxation began in space group P-42m with 12 atoms in the primitive cell, and didn't keep that symmetry.", "In rougher runs, whose k-points may differ, another magnetic order has nearly the lowest one's energy, and a gap in r²SCAN+U that is about 0.4 eV wider.", "Against the structure on which the magnetic orders were first compared, the lowest one's relaxation strains the crystal by up to 4.2% and shifts atoms by up to 0.80 Å."]}}